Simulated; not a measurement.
{"material": "amorphous Sb₂₀Se₈₀", "nominal_atomic_percent": {"Sb": 20.0, "Se": 80.0}, "how_its_cells_were_made": "A learned potential (a NEP) made 4 melts of about 100 atoms. Molecular dynamics on the forces of r²SCAN+rVV10, by our DFT code at Γ and a low cutoff, cooled them from 1200 to 300 K at 14 K/ps, under 0.3 GPa. The same functional and build, without spin, then relaxed each glass's atoms and volume at 0 K. The load was chosen to bring six trial glasses near their measured densities when a learned potential cooled them. So fast a quench leaves more disorder than a real glass has, and keeps some of its melt's bonds. The composition may really crystallise or unmix.", "cells": 4, "density": {"method": "The volume that r²SCAN+rVV10 gave in our DFT code, after its own quench.", "known_error": "It wasn't checked against measurements of glasses with Sb or Te.", "g_per_cm3": 4.66}, "thermal_conductivity": {"method": "Calculated by the harmonic theory of Allen and Feldman, in r²SCAN+rVV10 without spin, by our plane-wave PAW DFT code. That relaxed each cell's atoms again at its volume, to 0.003 eV/Å, and found its force constants by perturbation theory, at 300 eV and Γ. They were interpolated to 4×4×4 wavevectors, with the long-ranged forces of the Born charges. A mode's diffusivity sums its couplings to the others by the heat flux, and we gave that sum's delta function a Gaussian's standard deviation of 0.33 meV, which is four spacings of the lower half of the modes. The modes have Bose–Einstein statistics, and the structure is frozen at every temperature. Anharmonicity, the long free paths of sound waves, any electrons' heat and a film's interfaces are left out.", "known_error": "It usually reads low, and it failed its check on changes. For about 35 chalcogenide glasses and films at room temperature, it gave a median of about 0.75 of the measured value, and 0.6 to 1.15 for eight in ten. Most bulk selenides read about 0.7, as did Ge₂Sb₂Te₅, the best-measured film, while one laboratory's films and two Te-rich glasses mostly read high. It followed the changes among bulk Ge–Ga–Se glasses, but among like tellurides it did worse than assuming none. Other temperatures are unchecked, and many such glasses soften or crystallise below 600 K. Those checks were on cells that learned potentials had cooled, and none has tested cells that DFT cooled.", "numerical_tests": "In tests on about ten chalcogenide cells, another k-point moved the value at 300 K by up to 4%, and the recommended 500 eV by about 1% at most. Leaving out the Born charges' forces lowered it by 2 to 6%. VASP's force constants, with our own sum, gave 7% more in one cell. Twice the atoms moved GeSe₂'s by −1 ± 3%.", "cautions": ["Some of these results are doubtful; see the notes after them."], "at_300_k_w_per_m_k": 0.135, "its_standard_error_over_the_cells": 0.007, "by_cell_at_300_k_w_per_m_k": {"1": 0.13, "2": 0.154, "3": 0.135, "4": 0.121}, "thermal_diffusivity_at_300_k_mm2_per_s": 0.106, "by_temperature_w_per_m_k": {"100 K": 0.125, "150 K": 0.131, "200 K": 0.133, "250 K": 0.134, "300 K": 0.135, "400 K": 0.136, "500 K": 0.136, "600 K": 0.136}, "notes_on_the_results": {"cautions": ["In cell 2, some interpolated modes away from Γ are imaginary, and are left out."]}}, "thermodynamics": {"method": "Our harmonic sums over the same r²SCAN+rVV10 modes of our DFT code, at constant volume.", "known_error": "They weren't checked against measurements. They leave out anharmonicity, expansion, the glass transition and the configurational entropy.", "heat_capacity_j_per_g_k": {"100 K": 0.213, "150 K": 0.246, "200 K": 0.261, "250 K": 0.269, "300 K": 0.274, "400 K": 0.279, "500 K": 0.281, "600 K": 0.282}, "vibrational_entropy_at_300_k_j_per_k_and_mole_of_atoms": 45.1, "zero_point_energy_mev_per_atom": 23.0}, "vibrations": {"method": "Our sums over the same harmonic r²SCAN+rVV10 modes and Allen–Feldman diffusivities of our DFT code, with the cells pooled. A participation ratio is 1 where all atoms share a mode's energy equally.", "known_error": "They weren't checked against measurements. In four cells of various glasses, VASP's wavenumbers agreed within about 5 cm⁻¹ (root mean square). So small a cell describes the lowest band poorly, and overstates a localised mode's participation ratio.", "columns": ["per cent of the modes", "their mean diffusivity in mm²/s", "per cent of the conductivity at 300 K", "their mean participation ratio at Γ", "per cent of the infrared intensity at Γ, by the Born charges of every cell"], "by_wavenumber_per_cm": {"0 to 20": [3.9, 0.394, 15.0, 0.46, 0.5], "20 to 40": [11.1, 0.257, 28.0, 0.5, 2.2], "40 to 60": [12.7, 0.174, 21.7, 0.49, 4.3], "60 to 80": [11.6, 0.121, 13.7, 0.44, 5.9], "80 to 100": [10.7, 0.085, 8.8, 0.37, 7.1], "100 to 120": [8.3, 0.054, 4.3, 0.27, 8.4], "120 to 140": [5.0, 0.037, 1.8, 0.16, 6.8], "140 to 160": [2.0, 0.024, 0.5, 0.07, 7.8], "160 to 180": [3.7, 0.029, 1.0, 0.08, 15.8], "180 to 200": [6.3, 0.033, 1.9, 0.12, 18.4], "200 to 220": [7.2, 0.028, 1.8, 0.14, 12.6], "220 to 240": [6.3, 0.012, 0.7, 0.09, 5.4], "240 to 260": [6.0, 0.009, 0.5, 0.07, 2.9], "260 to 280": [4.9, 0.006, 0.3, 0.06, 1.8], "280 to 300": [0.3, 0.0, 0.0, 0.02, 0.1]}}, "dielectric_response": {"method": "Perturbation theory in r²SCAN+rVV10 by our DFT code, on one shifted k-point, with the ions' part from the harmonic modes at Γ. One soft mode can dominate that part in a cell, so these are medians over every cell.", "known_error": "These weren't checked against measurements, and defect levels in a quenched cell's gap can inflate them. In 99 chalcogenide cells the electronic constant was a median 6% above that of a method in VASP, and the static one 9%. In cells 2 and 3, the program warned that the k-points may be too few for this response.", "electronic_dielectric_constant": 8.74, "static_dielectric_constant": 15.1, "mean_born_charges_e": {"Sb": 2.79, "Se": -0.7}}, "run_times": ["r²SCAN+rVV10 dynamics in our DFT code, for one of a quench's four stages, 16 runs (100 atoms): 151 to 247 s each on one H100 or H200.", "r²SCAN+rVV10 relaxation in our DFT code, 4 runs (100 atoms): 155 to 391 s each on 8 vCPUs (AMD EPYC, Intel Xeon).", "r²SCAN+rVV10 relaxation, perturbation theory with a field and Allen–Feldman sums in our DFT code, 4 runs (100 atoms): 2,311 to 3,237 s each on 16 vCPUs (Intel Xeon)."]}